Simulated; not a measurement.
{"fragment": "Ti(N(CH3)2)2Cp", "formula": "TiC9H17N2", "abbreviations": {"Cp": "cyclopentadienyl, C5H5"}, "face": "C49-TiSi₂(021)", "about": "Part of a network of reactions for the thermal atomic layer deposition of TiSi2 on itself. The slab was cut from the crystal at rev-vdW-DF2's lattice (a = 3.537, b = 13.585, c = 3.572 Å), and is 8.6 Å thick, with its lowest 56% of atoms held and Si outermost. In rev-vdW-DF2 it had the lowest surface energy, by only 0.1%, of 34 endings of 9 low-index faces that aren't polar, each in its smallest cell, at chemical potentials midway between those of the film's equilibria with its two neighbouring solids. In rev-vdW-DF2's tests of this slab with Cl, CO and an adatom, a finer k-mesh than the energies' moved an energy of adsorption by up to 0.010 eV (0.7%), a wider cell (where the site was the same) by 0.01 eV (0.8%), and more held layers by 0.04 eV (3.3%), where the percentages are of those energies' mean size. By rev-vdW-DF2's static energies this ending would take up more Si even at the film's Si-poor limit, so a lone fragment here binds to a face that would probably be partly covered. The solid TiSi2 of a cycle's reactions is the usual form, against which this one's static energy is -0.015 eV an atom in rev-vdW-DF2. The film is taken to be this form of the crystal, though it may grow in another, or be amorphous.", "method": "Plane-wave PAW DFT. rev-vdW-DF2 made the structures and vibrations, from starts that learned potentials proposed, and r²SCAN+rVV10, optB88-vdW and RPBE are single points on those structures. optB88-vdW is close kin to rev-vdW-DF2, so their agreement shows little, and RPBE has no dispersion, so it binds large fragments too weakly. A star marks what is adsorbed. Each fragment is alone in its cell on a clean face, where a film that grows is crowded and rough. Energies are electronic, with no zero-point energy unless they say so. The slab is Ti42Si84, with its lowest 70 atoms held, in a cell of 1.90 nm² by 27.5 Å, with a dipole correction. Its k-mesh is 2×2 shifted for structures and 2×2 shifted for energies, which are extrapolated from a Gaussian smearing of 0.2 eV. Each energy had a search for lower electronic states. rev-vdW-DF2's also tested for a magnet, and the other methods have spin only where it found one. Free molecules and solids were relaxed in rev-vdW-DF2 too, in cells and meshes of their own, and each method has one cutoff for them and the slab. Atoms count as bonded within 1.22 times the sum of their covalent radii plus 0.1 Å, and hollows of different stacking aren't told apart. Wavenumbers are with the slab held still, so by the reduced mass the stretch of a bond to one of its atoms is too low, by up to about half where that atom is much the lighter.", "search": "The learned potential PET-MAD relaxed 112 starts, which were made by docking it at random sites. It then tried 96 changes to the lowest. Another learned potential relaxed 144 more starts. DFT relaxed 4 of the proposed structures.", "known_errors": ["Against 9 binding energies of H, O and small molecules on Ru, Rh and Ir, derived from measurements, the mean absolute error was 0.33 eV (29% of the mean size) in rev-vdW-DF2, 0.49 (43%) in r²SCAN+rVV10, 0.33 (29%) in optB88-vdW and 0.29 (25%) in RPBE. In rev-vdW-DF2, all of them were too strong. RPBE's error is mostly that of NH₃ and two alkanes, which it binds too weakly or not at all. In rev-vdW-DF2, 7 differences between them of over 0.2 eV (0.61 on average) were 25% off, and 100% had the right sign. So rev-vdW-DF2 missed our pass mark (0.2 eV and 25%, with differences under 50% off and 85% right in sign). Trends between faces are barely tested. No measured case had a halogen, a precursor or a large ligand, or was on Mo or a compound.", "In all 26 whole reactions that were checked against tabulated enthalpies (of metal halides, carbonyls and RuO₄), all four methods put the way from the gaseous precursor to the film too far uphill, by a mean 1.6 to 1.9 eV a molecule (47% to 57% of the mean size). Their spread doesn't show this error, and how it's shared among the steps is unknown.", "A random 75 early fragments were searched again, about three times as hard and from another seed. In rev-vdW-DF2 that found a state over 0.1 eV lower (3% of a mean formation energy) in 6 of them, by at most 0.8 eV. The larger ones among them had had about 50 to 65 starts on PET-MAD, where later ones have 112."], "first_starts_that_became_something_else_on_PET-MAD": {"TiH(cyclo[CCHCHCHCH])(N(CH3)2)2*": 2, "Ti(cyclo[CCHCHCHCH])(N(CH3)2)2* + H*": 1, "Ti(N(CH3)2)(Cp)* + N(CH3)2*": 1}, "formation_energy_eV": {"reaction": "Ti(solid) + 9 CH4(g) + 2 NH3(g) → Ti(N(CH3)2)2(Cp)* + 12.5 H2(g)", "rev-vdW-DF2": 5.91, "r²SCAN+rVV10": 6.74, "optB88-vdW": 5.72, "RPBE": 9.8, "range": "4.08 eV, 58% of their mean size (1.02 eV without RPBE)", "signs": "agree"}, "in_rev-vdW-DF2": {"bonded": "Ti to 4 Si and 1 Ti; N to 1 Si (×2)", "bonds_to_the_slab_Å": {"Ti1–Si(s)": [2.7, 2.71, 3.03, 3.04], "Ti1–Ti(s)": [2.98], "N6–Si(s)": [1.85], "N15–Si(s)": [1.85]}, "own_bonds_Å": {"Ti1–N6": 2.46, "C2–N6": 1.48, "N6–C7": 1.49, "Ti1–N15": 2.44, "C11–N15": 1.48, "N15–C16": 1.49, "Ti1–C20": 2.39, "Ti1–C22": 2.4, "C20–C22": 1.42, "Ti1–C24": 2.39, "C22–C24": 1.42, "Ti1–C26": 2.38, "C24–C26": 1.42, "Ti1–C28": 2.38, "C20–C28": 1.42, "C26–C28": 1.42}, "bader_charge_e": -0.49, "bader_charges_e": {"Ti1": 1.44, "C2": 0.29, "N6": -1.37, "C7": 0.28, "C11": 0.28, "N15": -1.37, "C16": 0.28, "C20": -0.14, "C22": -0.13, "C24": -0.14, "C26": -0.14, "C28": -0.14}, "work_function_eV": {"clean": 4.95, "with_it": 3.96}, "d_band_centre_of_the_bonded_atoms_when_clean_eV": 1.01, "largest_move_of_a_slab_atom_Å": 0.38, "poses_and_their_eV_above_it_on_the_structures_mesh": [["Ti to 4 Si and 1 Ti; N to 1 Si (×2)", 0.0], ["Ti to 4 Si and 1 Ti; N to 1 Si (×2)", 0.04], ["Ti to 2 Si and 1 Ti; N to 1 Ti; N to 1 Si", 0.22]], "structure_Å": "Ti1 0.00 0.00 1.56; C2 -0.21 -3.45 2.06; H3 -1.11 -3.58 1.45; H4 0.34 -4.41 2.05; H5 -0.51 -3.23 3.10; N6 0.65 -2.37 1.52; C7 1.98 -2.57 2.15; H8 1.89 -2.55 3.25; H9 2.39 -3.56 1.87; H10 2.69 -1.80 1.83; C11 -2.94 -1.75 2.06; H12 -2.63 -2.61 1.45; H13 -4.04 -1.71 2.05; H14 -2.61 -1.91 3.10; N15 -2.39 -0.49 1.52; C16 -3.18 0.60 2.15; H17 -4.25 0.49 1.88; H18 -2.84 1.58 1.82; H19 -3.10 0.53 3.25; C20 1.67 0.53 3.19; H21 2.72 0.28 3.05; C22 1.06 1.75 2.80; H23 1.55 2.58 2.29; C24 -0.31 1.72 3.20; H25 -1.03 2.52 3.06; C26 -0.53 0.46 3.83; H27 -1.46 0.12 4.27; C28 0.68 -0.26 3.82; H29 0.82 -1.24 4.26; Ti(s) 0.00 -0.02 -1.42; Si(s) 0.70 -2.28 -0.33; Si(s) -2.33 -0.40 -0.33; Si(s) 2.24 0.25 0.06; Si(s) -0.76 2.11 0.06"}, "doubts": ["Some of these results are doubtful; see the notes after them."], "notes_on_the_results": {"doubts": ["In DFT 1 of its 4 starts didn't stay whole, and the lowest of those became Ti(N(CH3)2)(Cp)* + N(CH3)2*, so this minimum may be a high and short-lived one, whose energy is no guide to how strongly the face binds it."]}, "run_times": ["a search for a fragment's poses with the learned potential PET-MAD (155 atoms): 1,596 s on 16 vCPUs (AMD EPYC).", "relaxations with a learned potential, and not DFT (155 atoms): 36 s on one shared H100.", "rev-vdW-DF2 relaxation of a slab, 5 runs (126 to 155 atoms): 64 to 2,392 s each on 16 vCPUs (AMD EPYC, Intel Xeon).", "rev-vdW-DF2 single point on a slab, with a search for lower electronic states, 3 runs (126 to 155 atoms): 142 to 572 s each on 16 vCPUs (AMD EPYC, Intel Xeon).", "r²SCAN+rVV10 single point on a slab, with a search for lower electronic states, 2 runs (126 to 155 atoms): 318 to 360 s each on 16 vCPUs (Intel Xeon).", "optB88-vdW single point on a slab, with a search for lower electronic states, 2 runs (126 to 155 atoms): 107 to 140 s each on 16 vCPUs (AMD EPYC, Intel Xeon).", "RPBE single point on a slab, with a search for lower electronic states, 2 runs (126 to 155 atoms): 38 to 99 s each on 16 vCPUs (AMD EPYC, Intel Xeon).", "rev-vdW-DF2 force constants of an adsorbate by finite differences in the DFT code, 5 runs (155 atoms): 944 to 4,070 s each on 16 vCPUs (AMD EPYC, Intel Xeon)."]}